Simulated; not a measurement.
{"series": "The residual resistivity of amorphous Ti–C–N with about 10 at.% N", "what_changes": "the share of C, in place of Ti", "about": "These values are gathered from the members' own records, and the series may have further members that aren't given here. A pair of members is compared in the methods that have both. The methods disagree on it if two put it in opposite orders, each by more than any stated margin, and it's otherwise too close to tell if one is within that margin. Signs are counted likewise. A percentage is null where the mean size is within the margin. Agreement between methods doesn't show that they're right.", "quantities": [{"quantity": "the residual resistivity, in µΩ·cm", "methods_and_checks": ["The Kubo–Greenwood formula on plane-wave DFT in VASP, with our own extrapolation from an added scattering rate η to none, in three glasses of about 140 atoms that a learned potential quenched, with their atoms at rest after relaxations by a learned potential and then PBEsol. The cells' scatter leaves a value unsure by several per cent or more, in all the methods alike, so close members' order is unsure. We haven't tested the size of the glass's cell, or the speed of its quench. This method missed its lab check on glasses. r²SCAN (or PBEsol, for one with moments) was off by a factor of 1.5 on average, where our limit for passing is 1.35, against the measured resistivities of 14 amorphous alloys of transition metals with Si, Al or N. It was too low for 12 of them, and sevenfold too low for the richest in Si. It also put two of Ti with Si in the wrong order, among three pairs that differ only in composition. All were of two elements, only one had N, and none had Cu, Ru, Rh, Ir, B, C, O or two transition metals."], "members": [{"member": "17.9 at.% C", "note": "A glass began to crystallise in its first quench, and was cooled again faster.", "r²SCAN": 214.0, "PBEsol": 194.0, "LDA": 189.0}, {"member": "35.7 at.% C", "note": "Up to 20 of a cell's light atoms ended within 1.6 Å of another, and so are bonded to each other. A glass began to crystallise in its first quench, and was cooled again faster.", "r²SCAN": 246.0, "PBEsol": 234.0, "LDA": 233.0}], "agreement": {"margin": 10.0, "all methods": {"on_each_member's_sign": {"agree": 2, "disagree": 0}, "on_each_pair's_order": {"agree": 1, "disagree": 0}}, "PBEsol against r²SCAN": {"on_each_member's_sign": {"agree": 2, "disagree": 0}, "on_each_pair's_order": {"agree": 1, "disagree": 0}, "mean_difference": -16.0, "mean_absolute_difference_as_percent_of_the_mean_size": 7.0, "mean_absolute_difference_in_changes_between_members_as_percent_of_their_mean_size": 25.0}, "LDA against r²SCAN": {"on_each_member's_sign": {"agree": 2, "disagree": 0}, "on_each_pair's_order": {"agree": 1, "disagree": 0}, "mean_difference": -19.0, "mean_absolute_difference_as_percent_of_the_mean_size": 8.3, "mean_absolute_difference_in_changes_between_members_as_percent_of_their_mean_size": 37.5}}}]}